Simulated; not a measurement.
{"formula": "HfNAt", "space_group": "Pmmn", "property": "effective masses", "method": {"name": "r²SCAN+rVV10 without spin–orbit coupling or phonons, as the bare bands' conductivity masses, averaged over each edge's carriers at 300 K", "program": "The DFT code and BoltzTraP2 26.3.1", "known_error": "Without spin–orbit coupling, masses in compounds of Tl, Pb, Bi, Po or At can be far off, and in our tests on two lead chalcogenides were about four times the measured ones or more."}, "notes": ["The layers lie in the ab plane.", "A carrier's mass is the harmonic mean over directions.", "The distance to the next band is the least at one k-point, among the states within 0.1 eV of the edge.", "Spin–orbit coupling on its heavy atoms can change the masses markedly.", "Values are capped at 50 mₑ. A heavier mass is only rough, and the interpolation's noise can make it far too light.", "The remaining notes are on the crystal's structure and ground state.", "Rough estimates, from structures that learned potentials relaxed, put some other structures of this formula higher, and DFT didn't calculate them.", "Nearly all the compounds of At from which the hull is built are copies of like elements' compounds, so a missing competing phase is likelier than usual.", "Spin–orbit coupling, left out unless a result names it, is strong in At. In our r²SCAN tests it raised four astatides' formation energies by 0.2 eV per At atom, lowered KAtF₄'s by as much, and narrowed the astatides' gaps by up to 0.9 eV.", "The gap in r²SCAN+rVV10 is typically 20 to 30% too narrow, by our tests.", "With spin–orbit coupling a gap in r²SCAN+rVV10 is usually too narrow, so it needn't be nearer the real one than the gap without."], "structure": {"origin_choice": 2, "cell": {"a": 3.754, "b": 4.099, "c": 9.649}, "sites": [["Hf", "2a", 0.25, 0.25, 0.0847], ["N", "2b", 0.25, 0.75, 0.0249], ["At", "2b", 0.25, 0.75, 0.6689]], "relaxed_in": "r²SCAN+rVV10", "starting_structure": "a guess, made by putting other elements into another crystal's structure, with its cell estimated from like compounds, by learned potentials and a fit to DFT's volumes"}, "values": {"electron_mass_mₑ": 0.43, "electron_masses_by_direction_mₑ": {"along b": 0.28, "along a": 0.29, "along c": "over 50"}, "electron_mass_within_layers_mₑ": 0.28, "electron_density_of_states_mass_mₑ": 1.2, "effective_density_of_conduction_states_at_300_K_per_cm3": 3.1e+19, "conduction_bottom_at": "Γ", "distance_to_the_next_conduction_band_eV": 1.45, "hole_mass_mₑ": 0.33, "hole_masses_by_direction_mₑ": {"along a": 0.13, "along c": 1.3, "along b": 2.7}, "hole_mass_within_layers_mₑ": 0.24, "hole_density_of_states_mass_mₑ": 0.69, "effective_density_of_valence_states_at_300_K_per_cm3": 1.4e+19, "valence_top_at": "Γ", "distance_to_the_next_valence_band_eV": 0.33}, "ground_state": {"method": "r²SCAN+rVV10", "program": "dft", "energy_above_hull_meV_per_atom": 0, "magnetic_order": "none"}, "notes_on_the_results": {"notes": ["Electrons, whose edge lies at Γ: 0.28 mₑ along b, 0.29 along a and 13000 along c, with a harmonic mean of 0.43. Within the layers the mass runs from 0.28 mₑ along b to 0.29 along a, with a harmonic mean of 0.28. Their density-of-states mass, with all bands and valleys, is 1.15 mₑ. At the edge's own wavevector, the next band lies 1.55 eV higher. Among the states within 0.1 eV of the edge, that vertical distance falls to about 1.45 eV."]}, "run_times": {"this_property": ["r²SCAN+rVV10 single point with band energies, 2 runs (6 atoms, 60 k-points): 13 s (bands at 72 k-points) and 13 s (bands at 1 k-point) on 4 vCPUs.", "r²SCAN+rVV10 single point with band energies, 5 runs (6 atoms, 60 k-points): from 5 s (bands at 200 k-points) to 19 s (bands at 320 k-points) on 16 vCPUs, summing to 61 s.", "BoltzTraP2, band interpolation and Boltzmann transport (6 atoms, 3 bands, 746 irreducible k-points): 26 s on 4 vCPUs (Intel Xeon).", "Together these used 20 vCPU-minutes."]}}